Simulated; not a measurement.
{"formula": "C17H14CuN3S", "space_group": "P-1", "property": "electric field gradients and quadrupole couplings", "method": {"name": "r²SCAN+rVV10", "program": "dft", "known_error": "In our tests on 74 crystals, 83 quadrupole couplings of various elements lay typically 10% from the measured ones, and within 25% four times in five, though small ones can be far off."}, "notes": ["The gradients are for atoms at rest. Vzz is the tensor's principal value of largest size. A coupling is the size of eQVzz/h, for the isotope's tabulated quadrupole moment Q (Stone, IAEA, INDC(NDS)-0833, 2021). A site's number counts its element's sites in the structure's order.", "Our tests had no ²H, and no ¹⁴N in a molecule. Where water or a CH₃, NH₃ or NH₄ group turns, a measured coupling is an average, and can be far smaller.", "The remaining notes are on the crystal's structure and ground state.", "r²SCAN+rVV10 puts Cu's and Ag's filled d levels too high, so such a compound's gap is typically 0.6 to 1.1 eV too narrow, and can close."], "structure": {"cell": {"a": 5.911, "b": 9.748, "c": 12.637, "alpha": 90.62, "beta": 103.54, "gamma": 97.98}, "sites": [["N", "2i", 0.0331, 0.4373, 0.2269], ["N", "2i", 0.307, 0.5072, 0.6586], ["N", "2i", 0.4044, 0.36, 0.0538], ["H", "2i", 0.0136, 0.9516, 0.3996], ["H", "2i", 0.0447, 0.1923, 0.4463], ["H", "2i", 0.0993, 0.6533, 0.2181], ["H", "2i", 0.1322, 0.5938, 0.3513], ["H", "2i", 0.1485, 0.1725, 0.9033], ["H", "2i", 0.2147, -0.0047, 0.114], ["H", "2i", 0.2495, 0.2271, 0.2028], ["H", "2i", 0.2464, 0.3061, 0.7099], ["H", "2i", 0.3425, 0.4348, 0.8161], ["H", "2i", 0.3699, 0.9484, 0.3298], ["H", "2i", 0.3405, 0.2044, 0.5906], ["H", "2i", 0.4459, 0.873, 0.7484], ["H", "2i", 0.4067, 0.3561, 0.4407], ["H", "2i", 0.4744, 0.1083, 0.8305], ["Cu", "2i", 0.1385, 0.4193, 0.0926], ["C", "2i", 0.0243, 0.5776, 0.2676], ["C", "2i", 0.0715, 0.0233, 0.1458], ["C", "2i", 0.0898, 0.154, 0.1941], ["C", "2i", 0.0851, 0.661, 0.7306], ["C", "2i", 0.1099, 0.8051, 0.5221], ["C", "2i", 0.0977, 0.8056, 0.7692], ["C", "2i", 0.1428, 0.8862, 0.4357], ["C", "2i", 0.1323, 0.0711, 0.8639], ["C", "2i", 0.2258, 0.6233, 0.6529], ["C", "2i", 0.2284, 0.4111, 0.7339], ["C", "2i", 0.2724, 0.718, 0.5676], ["C", "2i", 0.2999, 0.9022, 0.7772], ["C", "2i", 0.3165, 0.0341, 0.8238], ["C", "2i", 0.3421, 0.8836, 0.3959], ["C", "2i", 0.4325, 0.6531, 0.9814], ["C", "2i", 0.4708, 0.7143, 0.5258], ["C", "2i", 0.5052, 0.7978, 0.4412], ["S", "2i", 0.2093, 0.6687, 0.0351]], "relaxed_in": "r²SCAN+rVV10", "starting_structure": "a measured one from the Crystallography Open Database"}, "values": {"sites": {"N1": {"Vzz_1e21_V_per_m2": -5.63, "asymmetry": 0.15, "isotope": "14N", "quadrupole_coupling_size_MHz": 2.78, "highest_NQR_line_MHz": 2.19}, "N2": {"Vzz_1e21_V_per_m2": -9.13, "asymmetry": 0.33, "isotope": "14N", "quadrupole_coupling_size_MHz": 4.51, "highest_NQR_line_MHz": 3.76}, "N3": {"Vzz_1e21_V_per_m2": -3.24, "asymmetry": 0.35, "isotope": "14N", "quadrupole_coupling_size_MHz": 1.6, "highest_NQR_line_MHz": 1.34}, "H1": {"Vzz_1e21_V_per_m2": 2.85, "asymmetry": 0.06, "isotope": "2H", "quadrupole_coupling_size_MHz": 0.197, "highest_NQR_line_MHz": 0.151}, "H2": {"Vzz_1e21_V_per_m2": 2.86, "asymmetry": 0.07, "isotope": "2H", "quadrupole_coupling_size_MHz": 0.198, "highest_NQR_line_MHz": 0.151}, "H3": {"Vzz_1e21_V_per_m2": 2.77, "asymmetry": 0.06, "isotope": "2H", "quadrupole_coupling_size_MHz": 0.191, "highest_NQR_line_MHz": 0.146}, "H4": {"Vzz_1e21_V_per_m2": 2.63, "asymmetry": 0.05, "isotope": "2H", "quadrupole_coupling_size_MHz": 0.182, "highest_NQR_line_MHz": 0.138}, "H5": {"Vzz_1e21_V_per_m2": 2.86, "asymmetry": 0.05, "isotope": "2H", "quadrupole_coupling_size_MHz": 0.197, "highest_NQR_line_MHz": 0.151}, "H6": {"Vzz_1e21_V_per_m2": 2.87, "asymmetry": 0.05, "isotope": "2H", "quadrupole_coupling_size_MHz": 0.198, "highest_NQR_line_MHz": 0.151}, "H7": {"Vzz_1e21_V_per_m2": 2.83, "asymmetry": 0.06, "isotope": "2H", "quadrupole_coupling_size_MHz": 0.196, "highest_NQR_line_MHz": 0.15}, "H8": {"Vzz_1e21_V_per_m2": 2.78, "asymmetry": 0.05, "isotope": "2H", "quadrupole_coupling_size_MHz": 0.192, "highest_NQR_line_MHz": 0.147}, "H9": {"Vzz_1e21_V_per_m2": 2.59, "asymmetry": 0.03, "isotope": "2H", "quadrupole_coupling_size_MHz": 0.179, "highest_NQR_line_MHz": 0.136}, "H10": {"Vzz_1e21_V_per_m2": 2.93, "asymmetry": 0.05, "isotope": "2H", "quadrupole_coupling_size_MHz": 0.203, "highest_NQR_line_MHz": 0.155}, "H11": {"Vzz_1e21_V_per_m2": 2.94, "asymmetry": 0.05, "isotope": "2H", "quadrupole_coupling_size_MHz": 0.203, "highest_NQR_line_MHz": 0.155}, "H12": {"Vzz_1e21_V_per_m2": 2.89, "asymmetry": 0.07, "isotope": "2H", "quadrupole_coupling_size_MHz": 0.2, "highest_NQR_line_MHz": 0.154}, "H13": {"Vzz_1e21_V_per_m2": 2.86, "asymmetry": 0.05, "isotope": "2H", "quadrupole_coupling_size_MHz": 0.198, "highest_NQR_line_MHz": 0.151}, "H14": {"Vzz_1e21_V_per_m2": 2.84, "asymmetry": 0.06, "isotope": "2H", "quadrupole_coupling_size_MHz": 0.196, "highest_NQR_line_MHz": 0.15}, "Cu": {"Vzz_1e21_V_per_m2": -5.88, "asymmetry": 0.33, "Vzz_axis": "at 30° to its shortest bond (to N)", "isotope": "63Cu", "quadrupole_coupling_size_MHz": 31.3, "highest_NQR_line_MHz": 15.9}, "C1": {"Vzz_1e21_V_per_m2": 2.74, "asymmetry": 0.26}, "C2": {"Vzz_1e21_V_per_m2": 3.03, "asymmetry": 0.07}, "C3": {"Vzz_1e21_V_per_m2": 3.07, "asymmetry": 0.12}, "C4": {"Vzz_1e21_V_per_m2": 2.65, "asymmetry": 0.24}, "C5": {"Vzz_1e21_V_per_m2": 2.93, "asymmetry": 0.13}, "C6": {"Vzz_1e21_V_per_m2": 2.26, "asymmetry": 0.62}, "C7": {"Vzz_1e21_V_per_m2": 2.96, "asymmetry": 0.13}, "C8": {"Vzz_1e21_V_per_m2": 3.31, "asymmetry": 0.08}, "C9": {"Vzz_1e21_V_per_m2": 2.71, "asymmetry": 0.44}, "C10": {"Vzz_1e21_V_per_m2": 2.07, "asymmetry": 0.29}, "C11": {"Vzz_1e21_V_per_m2": 2.45, "asymmetry": 0.51}, "C12": {"Vzz_1e21_V_per_m2": 2.93, "asymmetry": 0.16}, "C13": {"Vzz_1e21_V_per_m2": 2.98, "asymmetry": 0.09}, "C14": {"Vzz_1e21_V_per_m2": 3.15, "asymmetry": 0.12}, "C15": {"Vzz_1e21_V_per_m2": -2.8, "asymmetry": 0.05}, "C16": {"Vzz_1e21_V_per_m2": 3.09, "asymmetry": 0.13}, "C17": {"Vzz_1e21_V_per_m2": 3.04, "asymmetry": 0.12}, "S": {"Vzz_1e21_V_per_m2": 21.2, "asymmetry": 0.12, "isotope": "33S", "quadrupole_coupling_size_MHz": 35.6, "highest_NQR_line_MHz": 17.9}}}, "ground_state": {"method": "r²SCAN+rVV10", "program": "dft", "energy_above_hull_meV_per_atom": 221, "magnetic_order": "none"}, "notes_on_the_results": {"notes": ["By Löwdin's projections, Cu's d orbitals hold 9.71 electrons, and dxy + dx²−y² − (dxz + dyz)/2 − dz² is +0.11, with z along the axis of Vzz. These counts move charge from anions to cations, so they compare only between sites with like neighbours, and to about 0.03 electron. A positive imbalance makes Vzz more positive, but uneven p orbitals, which aren't counted, often outweigh it.", "The remaining notes are on the crystal's structure and ground state.", "Its volume ends 7% smaller than in the measured structure from which it began. The calculation leaves out thermal and zero-point expansion."]}, "run_times": {"this_property": ["r²SCAN+rVV10 single point with electric field gradients (72 atoms, 72 k-points): 41 s on 16 vCPUs (AMD EPYC).", "r²SCAN+rVV10 single point (72 atoms, 72 k-points): 60 s on 16 vCPUs (AMD EPYC).", "Together these used 27 vCPU-minutes."]}}